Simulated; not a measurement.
{"film": "amorphous InGaZnO₄", "defect": "one added H", "method": "Plane-wave PAW DFT in VASP 6.6.1, with the potentials In_d, Ga_d_GW, Zn, O and H, at 450 eV, in a periodic amorphous cell of about 72 metal atoms, made self-consistent at the one k-point (¼, ¼, ¼). Each run begins with a rough one in PBEsol, which in a charged cell gives a BRMIX warning, as it starts from neutral atoms. Every run is a single point at a structure that r²SCAN relaxed in our DFT code, in a cell that a learned potential had quenched. A defect's structure is a minimum from a search about one site. It needn't be the lowest there, nor its charge the stable one. The cell has one defect for about 100 O, and a uniform background cancels any charge. Its O are matched to the perfect film's by the least movement, which also names any vacant site, and a distance from the defect is from the nearest of that site and its H. r²SCAN and LAK are meta-GGAs, and HSE06 is a screened hybrid. A shift is a core electron's binding energy, as XPS sees it, less its element's mean in the perfect cell. An initial-state shift has no hole, and is that of the depth of r²SCAN's 1s level, for the metals too. A shift with the hole comes from the cost in total energy of taking an electron from one atom's O 1s, In 3d, Ga 2p or Zn 2p shell and out of the cell, while the valence electrons relax, without spin, and the atoms and the other core electrons are held. That cost less the 1s level's depth is set against its mean over eight O, or two atoms of that metal, drawn at random from the perfect cell, and the difference is added to the initial-state shift. A defect's cell is aligned with the perfect one on the levels of the half of the atoms that lie furthest from the defect. The atoms described are any hydroxyl's O, the nearest metal to any H on metal and, where electrons are trapped, the nearby metal or pair of metals whose spheres gain most s electrons in r²SCAN. Beside an H, those must also match the metals that hold the electrons in our DFT code. If that leaves no O or no metal, the most changed one is added, which is that within 4 Å whose 1s level the defect moves most, up or down. In, Ga and Zn count as bonded to O within 2.65, 2.35 and 2.5 Å, and to H within 2.45, 2.2 and 2.25, and H to O within 1.3.", "film's_making": "The film is modelled by 8 cubic, periodic and stoichiometric cells of 168 atoms, with no surface and no hydrogen of their own. A learned potential cooled each from a melt, at 10 K/ps from 1,900 to 700 K, at no pressure. r²SCAN relaxed the cells to zero pressure, though a cube keeps a shear stress of about 1 GPa, and aged them: it put a vacancy (neutral, and +2) or a proton at each O, or a hydride beside each metal atom, relaxed, undid that and relaxed again, and kept any form that was over 0.04 eV lower with no O–O or metal–metal bond. A wider search can still find lower ones. A sputtered or ALD film isn't made so, and its structure may differ.", "known_errors": "An initial-state shift can have the wrong sign beside a defect: in our first 450 or so defects, r²SCAN's hole added 0.4 to 1.0 eV at a hydroxyl, and took 0.3 to 1.0 eV from a metal with trapped electrons, 0.2 ± 0.1 from a hydride's metal and 0.1 ± 0.2 from an O beside a vacancy. Beside a charged defect that was alone, with no free carriers, the shifts would be roughly 0.2 eV higher for each positive charge and lower for each negative one, which can be 100% of them, and that isn't added. The few drawn atoms leave the zero of the shifts with a hole unsure by about 0.04 eV, or 8% of a shift of 0.5 eV. In five defects' cells, a cutoff of 600 eV or four k-points moved r²SCAN's shifts by at most 0.01 eV, or 2% of their mean size. Between gases, such shifts were within about 5% of those of PySCF with all electrons, though each metal had only two or three gases. No larger cell was tried, and no second code has repeated a film.", "lab_check": "Against hydroxyls' measured O 1s shifts in eight crystalline hydroxides and oxyhydroxides, r²SCAN's were 14% (0.16 eV) off on average, mostly too small, which passes our bar of 25%. LAK's and HSE06's were 12% off. In amorphous InGaZnO₄, ZnGa₂O₄ and ZnAl₂O₄, seven separations of O 1s from a metal's line, less the same in that metal's own oxide, were 92% (0.23 eV) off in r²SCAN, which misses that bar, though the sources themselves scatter by 0.1 to 0.3 eV. The shifts of metal–metal bonds in GaSe and InSe had the right sign and were 33% too small, but are too few for a test. No shift at a vacancy or a hydride was checked.", "series": "XPS shifts: added H atoms in amorphous InGaZnO₄", "cell": {"name": "cell 3, site 119", "atoms_with_no_defect": "In24 Ga24 Zn24 O96", "side_Å": 12.92, "film's_density_g/cm³": 5.84}, "charge": "+1", "hydrogen_is": "a hydroxyl", "atoms_within_4_Å_of_the_defect_or_described_below,_by_their_numbers_in_this_cell,_xyz_in_Å": "H 168: 0.00 0.00 0.00; O 152: -0.39 0.87 -0.21; O 121: 0.38 -2.23 -0.43; Ga 26: 0.16 2.13 1.07; Zn 50: -2.34 0.37 -0.83; O 117: 2.31 -0.31 0.95; O 88: 1.36 -0.22 -2.12; O 89: -2.37 -0.70 0.96; Zn 70: 0.25 1.42 -2.28; O 154: 0.15 -1.55 2.30; Zn 55: 2.60 0.87 -0.54; Ga 47: 2.04 -2.06 0.42; Zn 54: -1.36 -0.27 2.61; O 162: -0.20 1.28 2.68; Ga 37: 0.55 -1.92 -2.22; In 22: -1.24 -2.69 0.87; O 119: 1.88 2.56 0.58; O 109: -1.54 0.73 -2.77; In 14: 1.71 -0.05 2.92; O 146: -0.54 3.22 -1.80; O 123: -0.94 3.60 1.11", "about_this_form": ["The film doesn't go back once this defect is undone, so its changes include a lasting rearrangement."], "atoms": [{"line": "O 1s of atom 152", "is": "a hydroxyl's O", "neighbours_(and_how_many_O_each_metal_has)": "Ga at 1.88 Å (4 O), Zn at 2.10 Å (5 O), Zn at 2.23 Å (5 O); H at 0.973 Å", "from_the_defect_Å": 0.97, "in_the_perfect_film": "Ga at 1.79 Å (4 O), Zn at 1.90 Å (5 O), Zn at 2.05 Å (5 O)", "moved_from_there_Å": 0.11, "initial-state_shift_in_r²SCAN_eV": 1.05, "of_which_the_change_from_the_perfect_film_eV": 1.78, "shift_with_the_hole_eV": {"r²SCAN": 1.8, "LAK": 1.93, "HSE06": 1.81}}, {"line": "Ga 2p of atom 26", "is": "the most changed metal within 4 Å", "neighbours": "O at 1.84, 1.84, 1.86 and 1.88 Å; nearest metal Ga at 2.98 Å", "from_the_defect_Å": 2.39, "in_the_perfect_film": "O at 1.79, 1.86, 1.86 and 1.90 Å; nearest metal Ga at 2.95 Å", "moved_from_there_Å": 0.14, "initial-state_shift_in_r²SCAN_eV": 0.34, "of_which_the_change_from_the_perfect_film_eV": 0.45, "shift_with_the_hole_eV": {"r²SCAN": 0.34, "LAK": 0.36, "HSE06": 0.36}}], "other_atoms_within_4_Å": {"columns": "the atom (and its neighbours), its distance from the defect in Å, its initial-state shift in r²SCAN, and the change in that from the perfect film, in eV", "rows": ["O 121 (InGa2) 2.30 0.13 0.00", "Zn 50 (5 O) 2.51 -0.08 0.07", "O 117 (InGaZn) 2.52 -0.04 -0.03", "O 88 (InGaZn2) 2.53 -0.13 0.00", "O 89 (In2Zn2) 2.65 -0.28 -0.04", "Zn 70 (5 O) 2.70 -0.26 0.28", "O 154 (In2Zn2) 2.78 -0.57 -0.28", "Zn 55 (5 O) 2.80 0.13 0.05", "Ga 47 (4 O) 2.93 -0.33 -0.07", "Zn 54 (4 O) 2.95 -0.02 -0.13", "O 162 (InGaZn2) 2.98 0.44 -0.23", "Ga 37 (4 O) 2.99 -0.07 -0.01", "In 22 (6 O) 3.08 0.06 -0.13", "O 119 (InGaZn2) 3.23 0.26 0.10", "O 109 (InZn3) 3.25 -0.36 0.29", "In 14 (6 O, was 5 O) 3.39 0.09 0.12", "O 146 (InGaZn) 3.73 -0.47 0.23", "O 123 (InGa2) 3.88 0.55 0.08"]}, "initial-state_shifts_in_r²SCAN_of_the_cell's_95_O_other_than_a_hydroxyl's": {"mean_change_from_the_perfect_film_of_the_10_within_4_Å_eV": 0.01, "greatest_eV": {"here": 0.99, "at_the_same_sites_in_the_perfect_film": 1.0}, "number_over_+0.8_eV": {"here": 3, "at_the_same_sites_in_the_perfect_film": 2}}, "rough_addition_to_the_shifts_beside_the_defect_if_it_were_alone,_with_no_background_or_free_carriers,_as_a_point_charge_in_the_film's_calculated_static_permittivity_eV": 0.2, "mean_seconds_for_one_hole_on_16_vCPUs,_with_the_last_two_starting_from_r²SCAN's_orbitals": {"the start in PBEsol": 336, "r²SCAN": 453, "LAK": 414, "HSE06": 2780}, "run_times": ["r²SCAN ground state, with core levels and field gradients, in VASP, 2 runs (168 to 169 atoms): 440 to 695 s each on 16 vCPUs (AMD EPYC).", "single points with a core hole in r²SCAN, then LAK, then HSE06, in VASP, 2 runs (169 atoms): 3,760 to 4,210 s each on 16 vCPUs (AMD EPYC, Intel Xeon).", "LAK ground state, with core levels and field gradients, in VASP (169 atoms): 1,074 s on 16 vCPUs (AMD EPYC).", "HSE06 ground state, with core levels and field gradients, in VASP (169 atoms): 4,236 s on 16 vCPUs (Intel Xeon)."]}